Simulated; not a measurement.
{"formula": "TiCo", "space_group": "Pm-3m", "property": "the elastic constants, and the bulk, shear and Young's moduli", "method": {"name": "small strains, starting from the crystal as relaxed in r²SCAN+rVV10", "program": "our DFT code", "run_in": "r²SCAN+rVV10", "as_run": ["Our DFT code strained the relaxed crystal, in r²SCAN+rVV10."], "in_general": "The cell is strained slightly along each independent direction, its atoms are relaxed, and the elastic constants are read from the stresses, in the ground state's own method and magnetic order. The moduli are Hill's means for a dense polycrystal at 0 K. They say how a perfect crystal gives at first, and nothing of when it yields or breaks. Our DFT code, VASP or ABINIT gives the forces and stresses, and our own scripts fit the constants to them. Outside our DFT code they also relax the atoms, and they correct VASP's stress for its cutoff."}, "notes": ["Our DFT code strained the relaxed crystal, in r²SCAN+rVV10."], "structure": {"cell": {"a": 2.979}, "sites": [["Ti", "1a", 0, 0, 0], ["Co", "1b", 0.5, 0.5, 0.5]], "relaxed_in": "r²SCAN+rVV10", "starting_structure": "a calculated one from the Materials Project"}, "values": {"bulk_modulus_in_GPa": 165, "shear_modulus_in_GPa": 91, "Young's_modulus_in_GPa": 232}, "notes_on_the_results": {"notes": ["Elastic constants in GPa (atoms relaxed under strains of about 2%): C₁₁ = 284, C₁₂ = 106, C₄₄ = 93.2.", "A polycrystal, by Hill's mean: bulk modulus 165 GPa, shear modulus 91.4 GPa, Young's modulus 232 GPa, Poisson's ratio 0.27."]}, "run_times": {"this_calculation": ["Our DFT code, r²SCAN+rVV10 relaxation in a fixed cell for the elastic constants, 3 runs (2 atoms, 27×27×27 k-mesh, spin-polarised, 1 step): 39 to 65 s each on 16 vCPUs (Intel Xeon), summing to 2.8 min."]}}